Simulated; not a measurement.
{"formula": "ZnTiMo(PO4)3", "space_group": "R3c", "property": "band gap", "method": {"name": "HSE06, without phonons or spin–orbit coupling", "program": "dft", "known_error": "In our one test on a magnet of a 4d or 5d metal HSE06's gap was about 2 eV wider than the measured one, and in 44 magnetic insulators of 3d metals it missed by 0.7 eV on average."}, "notes": ["An atomic sphere holds only a third to three quarters of a 4d or 5d ion's spin.", "Coordinates of k are in the reciprocal axes of the conventional cell.", "The remaining notes are on the crystal's structure and ground state.", "The gap in r²SCAN+U may be too narrow, but a U on Mo or W can also open a gap in a crystal that is really a metal.", "r²SCAN+U can choose the wrong magnetic order, or give one to a crystal that really has none."], "caution": "Some of these results are doubtful; see the notes after them.", "structure": {"cell": {"a": 8.67, "c": 20.753}, "sites": [["Zn", "6a", 0, 0, -0.0011], ["Ti", "6a", 0, 0, 0.1447], ["Mo", "6a", 0, 0, 0.3578], ["P", "18b", 0.0085, 0.3012, 0.2495], ["O", "18b", 0.002, 0.1902, 0.1896], ["O", "18b", 0.0097, 0.1871, 0.9245], ["O", "18b", 0.0232, 0.2153, 0.3097], ["O", "18b", 0.1748, 0.4885, 0.2401]], "relaxed_in": "r²SCAN+U (U = 1.4 eV on Ti and 2.7 eV on Mo)", "starting_structure": "a calculated one from the Alexandria database"}, "values": {"band_gap_eV": 1.51, "gap_type": "direct", "valence_top_at": "zone-boundary point k = (0, 0.5, 1)", "conduction_bottom_at": "zone-boundary point k = (0, 0.5, 1)", "least_direct_gap_eV": 1.51, "sizes_of_the_largest_moments_within_atomic_spheres_μB": {"Mo": 1.64}}, "ground_state": {"method": "r²SCAN+U", "program": "dft", "energy_above_hull_meV_per_atom": 40, "band_gap_eV": 1.39, "magnetic_order": "antiferromagnetic", "kind_of_order_is_decided_in_this_method": false}, "notes_on_the_results": {"notes": ["The valence bands are as high at the zone-boundary point k = (0, 0, 1.5), to within 0.01 eV.", "HSE06 can hold up moments and open a false gap in a compound of a 4d or 5d metal that is really a metal, as many ruthenates and molybdates are.", "The remaining notes are on the crystal's structure and ground state.", "The magnetic order is undecided, since the lowest states are too close to rank with confidence.", "The gap depends on the order: in r²SCAN+U and on the same k-points, another state, with a net moment of 3.0 μB per formula unit, has a gap that is 0.17 eV narrower."]}, "run_times": {"this_property": ["HSE06 single point with band energies (36 atoms, 16 k-points, bands at 4 k-points, spin-polarised): 2.4 min on 16 vCPUs (AMD EPYC).", "PBEsol+U single point (36 atoms, 9 k-points, spin-polarised): 25 s on 4 vCPUs (AMD EPYC).", "HSE06 single point (36 atoms, 16 k-points, spin-polarised): 62 s on 16 vCPUs (AMD EPYC).", "Together these used 57 vCPU-minutes."]}}